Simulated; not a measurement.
{"formula": "Ca3Te2Se", "space_group": "P-3m1", "property": "relaxed structure and formation energy", "method": {"name": "r²SCAN+rVV10", "program": "dft"}, "notes": ["A learned potential took the relaxation's first steps, and DFT finished it. No distortion of lower symmetry was looked for, except any that an order of spins or orbitals brings, so the crystal may be unstable against one.", "The values with spin–orbit coupling rest on a further run, with no atom moved. All the others leave it out.", "The hull is built from a list of measured and predicted phases of these elements, in the same method. Most of those were relaxed by a learned potential and then loosely by DFT, which in a few left the potential's cell as it was.", "A label such as Ca1 counts that element's sites, in the structure's order.", "The formation energy is relative to fcc Ca, trigonal Te and trigonal Se.", "Our list of phases has no other structure of this formula, so none was compared.", "The gap in r²SCAN+rVV10 is typically 20 to 30% too narrow, by our tests.", "With spin–orbit coupling a gap in r²SCAN+rVV10 is usually too narrow, so it needn't be nearer the real one than the gap without."], "values": {"formation_energy_eV_per_atom": -2.045, "energy_above_hull_meV_per_atom": 18, "cohesive_energy_eV_per_atom": 4.44, "band_gap_eV": 1.86, "gap_is_direct": false, "least_direct_gap_eV": 2.86, "density_g_per_cm3": 4.22, "volume_Å3_per_atom": 29.81, "magnetic_order": "none", "formation_energy_with_spin_orbit_eV_per_atom": -2.038, "band_gap_with_spin_orbit_eV": 1.59, "least_direct_gap_with_spin_orbit_eV": 2.74, "dimensions_of_bonding": 3, "is_polar": false, "nearest_neighbours_Å": {"Ca–Se": 3.02, "Ca–Te": 3.14}, "neighbours": {"Ca1": "6 Te at 3.14 Å [CaTe₆ octahedron]", "Ca2": "3 Se at 3.02 Å and 3 Te at 3.15 Å [CaSe₃Te₃ octahedron]", "Te": "6 Ca (3 at 3.14 and 3 at 3.15 Å)", "Se": "6 Ca at 3.02 Å"}, "lowest_mixture_of_other_formulas": [{"formula": "CaTe", "space_group": "Fm-3m", "share_of_atoms": 0.667, "formation_energy_eV_per_atom": -1.927, "structure_is_from": "the Materials Project"}, {"formula": "CaSe", "space_group": "Fm-3m", "share_of_atoms": 0.333, "formation_energy_eV_per_atom": -2.337, "structure_is_from": "the Materials Project"}], "energy_above_that_mixture_meV_per_atom": 18}, "structure": {"cell": {"a": 4.382, "c": 10.756}, "sites": [["Ca", "1a", 0, 0, 0], ["Ca", "2d", "1/3", "2/3", 0.3474], ["Te", "2d", "1/3", "2/3", 0.8266], ["Se", "1b", 0, 0, 0.5]], "relaxed_in": "r²SCAN+rVV10", "before_relaxation": {"source": "a calculated one from the Open Quantum Materials Database", "space_group": "P-3m1", "cell": {"a": 4.405, "c": 10.833}, "sites": [["Ca", "1a", 0, 0, 0], ["Ca", "2d", "1/3", "2/3", 0.347], ["Te", "2d", "1/3", "2/3", 0.8271], ["Se", "1b", 0, 0, 0.5]]}}, "notes_on_the_results": {"notes": ["Through its 6 Te, Ca1 shares edges with 12 Ca, and corners with 6 Ca (Ca–Te–Ca 180°). Through its 3 Te and 3 Se, Ca2 shares edges with 12 Ca, and corners with 6 Ca (Ca–Se/Te–Ca 180°).", "No moments survive from a start with parallel spins.", "The band gap is indirect, from Γ to M. The least direct gap lies at M."], "on_the_method": {"known_error": "On compounds with a large volume per atom in our tests, it missed measured formation enthalpies by 0.06 eV per atom and volumes by 1.7% on average. Its competing phases and elements may have used any of our builds. Put on one zero, their energies agreed within 0.13 meV per atom in nine of ten, but about one magnetic run in fifty ended in another state."}}, "run_times": {"relaxation_and_ground_state": ["The learned potential PET-MAD, first guess at the structure, which DFT may not use (6 atoms): 13 s on 4 vCPUs (AMD EPYC).", "r²SCAN+rVV10 single point, 3 runs (6 atoms): from 5 s (50 k-points) to 7 s (243 k-points) on 4 vCPUs (AMD EPYC), summing to 18 s.", "r²SCAN+rVV10 relaxation (6 atoms, 75 k-points, 5 steps): 11 s on 4 vCPUs (AMD EPYC).", "r²SCAN+rVV10 single point with band energies, 2 runs (6 atoms, 81 k-points): 8 s (bands at 11 k-points) and 12 s (bands at 58 k-points) on 4 vCPUs (AMD EPYC).", "r²SCAN+rVV10+SOC single point with band energies (6 atoms, 50 k-points, bands at 9 k-points): 11 s on 4 vCPUs (AMD EPYC).", "r²SCAN+rVV10+SOC single point with band energies (6 atoms, 50 k-points, with a search for the band edges over many further k-points): 7 s on 16 vCPUs (AMD EPYC).", "Together these used 6.7 vCPU-minutes."]}}